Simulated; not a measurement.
{"fragment": "CH2CHCH2O", "formula": "C3H5O", "face": "Ru(0001)", "about": "Part of a network of reactions for the thermal atomic layer deposition of Ru on itself. The slab was cut from the crystal at rev-vdW-DF2's lattice (a = 2.711, c = 4.276 Å), and is 6.4 Å thick, with its lowest 50% of atoms held. In rev-vdW-DF2's tests of this slab with Cl, CO and an adatom, a finer k-mesh than the energies' moved an energy of adsorption by up to 0.01 eV (0.5%), a wider cell (where the site was the same) by 0.01 eV (0.6%), and more held layers by 0.07 eV (3.3%), where the percentages are of those energies' mean size.", "method": "Plane-wave PAW DFT. rev-vdW-DF2 made the structures and vibrations, from starts that learned potentials proposed, and r²SCAN+rVV10, optB88-vdW and RPBE are single points on those structures. optB88-vdW is close kin to rev-vdW-DF2, so their agreement shows little, and RPBE has no dispersion, so it binds large fragments too weakly. A star marks what is adsorbed. Each fragment is alone in its cell on a clean face, where a film that grows is crowded and rough. Energies are electronic, with no zero-point energy unless they say so. The slab is Ru64, with its lowest 32 atoms held, in a cell of 1.02 nm² by 22.5 Å, with a dipole correction. Its k-mesh is 2×2 shifted for structures and 3×3 shifted for energies, which are extrapolated from a Gaussian smearing of 0.2 eV. Each energy had a search for lower electronic states. rev-vdW-DF2's also tested for a magnet, and the other methods have spin only where it found one. Free molecules and solids were relaxed in rev-vdW-DF2 too, in cells and meshes of their own, and each method has one cutoff for them and the slab. Atoms count as bonded within 1.22 times the sum of their covalent radii plus 0.1 Å, and hollows of different stacking aren't told apart. Wavenumbers are with the slab held still, so by the reduced mass the stretch of a bond to one of its atoms is too low, by up to about half where that atom is much the lighter.", "search": "The learned potential PET-MAD relaxed 112 starts, which were made by docking it at random sites. It then tried 64 changes to the lowest. Another learned potential relaxed 144 more starts. DFT relaxed 5 of the proposed structures.", "known_errors": ["Against 9 binding energies of H, O and small molecules on Ru, Rh and Ir, derived from measurements, the mean absolute error was 0.33 eV (29% of the mean size) in rev-vdW-DF2, 0.49 (43%) in r²SCAN+rVV10, 0.33 (29%) in optB88-vdW and 0.29 (25%) in RPBE. In rev-vdW-DF2, all of them were too strong. RPBE's error is mostly that of NH₃ and two alkanes, which it binds too weakly or not at all. In rev-vdW-DF2, 7 differences between them of over 0.2 eV (0.61 on average) were 25% off, and 100% had the right sign. So rev-vdW-DF2 missed our pass mark (0.2 eV and 25%, with differences under 50% off and 85% right in sign). Trends between faces are barely tested. No measured case had a halogen, a precursor or a large ligand, or was on Mo or a compound.", "A random 75 early fragments were searched again, about three times as hard and from another seed. In rev-vdW-DF2 that found a state over 0.1 eV lower (3% of a mean formation energy) in 6 of them, by at most 0.8 eV. The larger ones among them had had about 50 to 65 starts on PET-MAD, where later ones have 112."], "first_starts_that_became_something_else_on_PET-MAD": {"CH2CHCHO* + H*": 20, "cyclo[CH(CH2)CH2O]*": 1}, "formation_energy_eV": {"reaction": "3 CH4(g) + H2O(g) → CH2CHCH2O* + 4.5 H2(g)", "rev-vdW-DF2": 1.95, "r²SCAN+rVV10": 2.06, "optB88-vdW": 2.0, "RPBE": 3.69, "range": "1.74 eV, 72% of their mean size (0.11 eV without RPBE)", "signs": "agree"}, "in_rev-vdW-DF2": {"bonded": "C to 3 Ru; C to 1 Ru; O to 2 Ru", "bonds_to_the_slab_Å": {"C1–Ru(s)": [2.2, 2.36, 2.48], "C4–Ru(s)": [2.13], "O9–Ru(s)": [2.1, 2.15]}, "own_bonds_Å": {"C1–H2": 1.14, "C1–H3": 1.12, "C1–C4": 1.46, "C4–H5": 1.1, "C4–C6": 1.52, "C6–H7": 1.11, "C6–H8": 1.1, "C6–O9": 1.44}, "bader_charge_e": -0.78, "bader_charges_e": {"C1": -0.29, "H2": 0.02, "H3": 0.03, "C4": -0.12, "H5": 0.04, "C6": 0.48, "H7": 0.02, "H8": 0.03, "O9": -0.98}, "work_function_eV": {"clean": 5.3, "with_it": 4.58}, "d_band_centre_of_the_bonded_atoms_when_clean_eV": -1.46, "largest_move_of_a_slab_atom_Å": 0.07, "wavenumbers_cm-1": "120 128 191 274 325 365 399 428 571 691 796 839 923 950 1045 1101 1111 1210 1258 1298 1317 1420 2522 2713 2898 2958 3023", "poses_and_their_eV_above_it_on_the_structures_mesh": [["C to 3 Ru; C to 1 Ru; O to 2 Ru", 0.0], ["C to 3 Ru; C to 1 Ru; O to 2 Ru", 0.02], ["C to 3 Ru; C to 1 Ru; O to 1 Ru", 0.26]], "structure_Å": "C1 0.00 0.00 1.75; H2 -0.04 1.11 2.00; H3 -0.95 -0.49 2.09; C4 1.23 -0.67 2.18; H5 1.08 -1.64 2.66; C6 2.43 0.10 2.70; H7 2.11 1.00 3.25; H8 3.01 -0.54 3.38; O9 3.33 0.55 1.67; Ru(s) -1.60 -0.79 0.02; Ru(s) 1.12 -0.83 0.05; Ru(s) -0.23 1.59 0.02; Ru(s) 3.83 -0.74 0.03; Ru(s) 2.54 1.56 0.01"}, "run_times": ["a search for a fragment's poses with the learned potential PET-MAD (73 atoms): 379 s on 16 vCPUs (AMD EPYC).", "relaxations with a learned potential, and not DFT (73 atoms): 22 s on one shared H100.", "rev-vdW-DF2 relaxation of a slab, 6 runs (64 to 73 atoms): 29 to 521 s each on 16 vCPUs (AMD EPYC, Intel Xeon).", "rev-vdW-DF2 single point on a slab, with a search for lower electronic states, 3 runs (64 to 73 atoms): 16 to 317 s each on 16 vCPUs (AMD EPYC, Intel Xeon).", "r²SCAN+rVV10 single point on a slab, with a search for lower electronic states, 2 runs (64 to 73 atoms): 130 to 389 s each on 16 vCPUs (AMD EPYC, Intel Xeon).", "optB88-vdW single point on a slab, with a search for lower electronic states, 2 runs (64 to 73 atoms): 32 to 44 s each on 16 vCPUs (AMD EPYC).", "RPBE single point on a slab, with a search for lower electronic states, 2 runs (64 to 73 atoms): 24 to 74 s each on 16 vCPUs (AMD EPYC, Intel Xeon).", "rev-vdW-DF2 force constants of an adsorbate by finite differences in the DFT code, 2 runs (73 atoms): 356 to 753 s each on 16 vCPUs (AMD EPYC, Intel Xeon)."]}